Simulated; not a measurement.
{"formula": "Ba2SrCaTe4", "space_group": "P2/m", "property": "dielectric response", "method": {"name": "r²SCAN perturbation theory for the field, and r²SCAN+rVV10 finite displacements for the vibrations, at 0 K", "program": "dft", "known_error": "In our tests against measurements, in r²SCAN, electronic permittivities of main-group and closed-shell compounds were typically 4% too high (65 crystals), and static ones under 20 were 4% off (85, mostly measured at room temperature)."}, "notes": ["The indices and the reflectance, at normal incidence, hold well below the gap and above the vibrations, and the polarisability is by Clausius and Mossotti's relation. A single permittivity is a mean over directions, and the single index and the reflectance follow from the mean electronic permittivity. The principal indices are listed lowest first, and the birefringence is their spread.", "Tensors have x along a and y in the plane of a and b, and a Born tensor is that of the atom at its site's listed position, with a row for each direction of the field. An element's sites are numbered in the structure's order.", "The listed frequencies are harmonic, at Γ and transverse, with each degenerate set given once. Stability away from Γ wasn't calculated.", "The values leave out spin–orbit coupling.", "The remaining notes are on the crystal's structure and ground state.", "The gap in r²SCAN+rVV10 is typically 20 to 30% too narrow, by our tests.", "With spin–orbit coupling a gap in r²SCAN+rVV10 is usually too narrow, so it needn't be nearer the real one than the gap without."], "structure": {"cell": {"a": 8.278, "b": 4.78, "c": 8.295, "beta": 109.43}, "sites": [["Ba", "1a", 0, 0, 0], ["Ba", "1e", 0.5, 0.5, 0], ["Sr", "1f", 0, 0.5, 0.5], ["Ca", "1g", 0.5, 0, 0.5], ["Te", "2m", 0.2498, 0, 0.7326], ["Te", "2n", 0.2625, 0.5, 0.2711]], "relaxed_in": "r²SCAN+rVV10", "starting_structure": "a calculated one from the Alexandria database"}, "values": {"static_permittivity": 11.2, "electronic_permittivity": 5.57, "ionic_permittivity": 5.65, "refractive_index": 2.36, "principal_refractive_indices": [2.354, 2.356, 2.369], "birefringence": 0.015, "reflectance_below_the_gap": 0.164, "electronic_polarisability_Å3_per_formula_unit": 44.6, "static_permittivity_tensor": [[11.2, 0, 0], [0, 11.2, 0], [0, 0, 11.3]], "electronic_permittivity_tensor": [[5.54, 0, 0], [0, 5.55, 0], [0, 0, 5.61]], "born_charges_e": [{"site": "Ba1", "mean": 2.57, "tensor": [[2.56, 0, 0.03], [0, 2.47, 0], [0.03, 0, 2.68]]}, {"site": "Ba2", "mean": 2.52, "tensor": [[2.39, 0, -0.03], [0, 2.49, 0], [-0.03, 0, 2.67]]}, {"site": "Sr", "mean": 2.34, "tensor": [[2.44, 0, 0.03], [0, 2.37, 0], [0.03, 0, 2.21]]}, {"site": "Ca", "mean": 2.4, "tensor": [[2.41, 0, -0.04], [0, 2.48, 0], [-0.04, 0, 2.3]]}, {"site": "Te1", "mean": -2.45, "tensor": [[-2.47, 0, 0.05], [0, -2.42, 0], [0.05, 0, -2.46]]}, {"site": "Te2", "mean": -2.46, "tensor": [[-2.43, 0, -0.04], [0, -2.49, 0], [-0.04, 0, -2.47]]}], "infrared_active_frequencies_cm-1": [46, 47, 70, 84, 84, 88, 90, 108, 115, 122, 125, 127, 132, 157, 169], "permittivity_that_each_adds": [0.01, 0.01, 0.01, 0.45, 0.45, 0.0, 0.27, 1.22, 0.35, 0.62, 0.96, 0.1, 0.79, 0.21, 0.2], "other_optical_frequencies_cm-1": [78, 79, 92, 92, 103, 110], "highest_polar_longitudinal_frequency_cm-1": 185}, "ground_state": {"method": "r²SCAN+rVV10", "program": "dft", "energy_above_hull_meV_per_atom": 21, "magnetic_order": "none"}, "notes_on_the_results": {"notes": ["Of the 5.65 that the ions add to the mean permittivity, 1.22 comes from the vibration at 108 cm⁻¹ (kinetic energy 56% Ba and 31% Te), 0.96 from that at 125 cm⁻¹ (52% Sr, 33% Te and 12% Ca) and 0.79 from that at 132 cm⁻¹ (82% Ca and 16% Te). The lowest vibration that adds 0.1 or more is at 84 cm⁻¹ (66% Ba and 22% Te), and adds 0.45. The polar vibrations' mean frequency, weighted by what each adds and taken over inverse squares, is 110 cm⁻¹.", "The lowest optical vibration's kinetic energy is 54% Te and 37% Ba, and the highest one's 80% Ca and 10% Ba.", "The structure's symmetry forbids piezoelectricity."]}, "run_times": {"this_property": ["r²SCAN+rVV10 finite-difference Γ-point phonons with their ground state (8 atoms, 54 k-points): 2.0 min on 16 vCPUs (Intel Xeon).", "r²SCAN DFPT permittivity and Born charges with their ground state (8 atoms, 54 k-points, further k-points of its own for the field's response): 34 s on 16 vCPUs (AMD EPYC).", "Together these used 41 vCPU-minutes."]}}